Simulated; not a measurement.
{"film": "Co", "face": "Co(0001)", "precursor": "Co(Me-amd)2", "co_reactants": ["H2O2"], "abbreviations": {"HMe-amd": "N,N'-dimethylacetamidine, C4H10N2", "Me-amd": "N,N'-dimethylacetamidinate, C4H9N2"}, "about": "A calculated cycle of thermal atomic layer deposition (ALD), in growth on one face of the film itself, so it says nothing of nucleation on another material. Its values are calculated, and use a measurement only where they say so. The precursor and the process may never have been tried, and volatility wasn't calculated. * marks an adsorbed species, (g) a gas and (s) a solid. Formulas show which atoms are joined, and no multiple bonds.", "caveat": "In rev-vdW-DF2's tests of this slab with Cl, CO and an adatom, a finer k-mesh than the energies' moved an energy of adsorption by up to 0.02 eV (1.2%), a wider cell (where the site was the same) by 0.01 eV (0.7%), and more held layers by 0.02 eV (0.9%), where the percentages are of those energies' mean size. r²SCAN+rVV10 makes the clean slab a stronger magnet than rev-vdW-DF2 does (1.80 μB an atom against 1.67), and can stand apart on it: counted from CH₄ and H₂, it puts a C atom 0.67 eV higher, against at most 0.13 on the pure metals without spin.", "series": ["Thermal ALD on Co(0001) with H2O2, in which the metal's precursor changes", "Thermal ALD on Co(0001) from Co(Me-amd)2, in which the co-reactant changes", "Thermal ALD from Co(Me-amd)2 and H2O2, in which the film or its face changes"], "conditions": "Co(Me-amd)2 at 10 Pa for 2 s, then H2O2 at 100 Pa for 10 s, each followed by 5 s in vacuum.", "method": {"slab": "The slab was cut from the crystal at rev-vdW-DF2's lattice (a = 2.478, c = 4.003 Å), and is 6.0 Å thick, with its lowest 50% of atoms held. It's a magnet in rev-vdW-DF2, with up to 1.7 μB on an atom, and the learned potentials that proposed its structures take no spin.", "dft": "Plane-wave PAW DFT in our DFT code. Each adsorbed fragment and each step was calculated alone on a slab about 11 to 14 Å wide. Learned potentials proposed poses and paths, and rev-vdW-DF2 gave the structures and the adsorbates' harmonic vibrations. r²SCAN+rVV10, optB88-vdW and RPBE are single points on those. optB88-vdW is close kin to rev-vdW-DF2, so their agreement shows little. RPBE has no dispersion, and can leave a molecule unbound on those structures, which acts as a false barrier to its landing, so its kinetics means little for bulky precursors.", "network": "The steps were listed by rule: the loss of each ligand, the scissions of small fragments, chosen transfers of H and of ligands, and the ways to volatile products. A step outside that list may be faster. A metal complex or silane that any of our cycles doses is taken only in the pose in which it lands, even where a step makes it on the face. Some have a form that is lower by 0.2 to about 2 eV, so such a step can be far too slow. A larger ligand breaks down only by the one or two routes that a rough search with the learned potential PET-MAD found easiest, and takes H in one order. That choice matters: for one Ru precursor, adding other cycles' carbon fragments cut the growth 7 to 600 times, and the precursor's own deposition thousands of times.", "rates": "Harmonic transition-state theory, on the adsorbates' own modes less a saddle's lowest, with those under 50 cm⁻¹ raised to that, and ideal gases with their full entropy. There's no tunnelling, and equivalent paths count once. Diffusion and a molecule's landing in its adsorbed state are assumed to have no barrier. An atom joins or leaves a solid, with no barrier, as a bare adatom. On a flat face a lone one usually lies well above the solid, so the last ligand may leave more easily at a real step or island. A metal atom can also do so with one of the face's O, as at a kink, and in a further run with one halogen. Either can give etching, which may or may not be real. Where DFT's layers of a compound film's own elements, or of Al or Zn, gather into islands, atoms also pass straight between those and the solids, which can speed etching as well as growth, though a step's values are a lone adatom's. Other atoms first have to leave theirs.", "simulation": "Our own mean-field rate equations, with 15 sites a nm² and nothing fitted to measurements, ran from the clean face for up to 100 cycles. Residues can go on building up for thousands, so even a growth that isn't marked as still changing may later fall, or stop. By-products never return, one with a metal, Si or B but no C or H leaves no faster than its vapour pressure in that functional allows (where it isn't also a reactant, and the calculated solids and 100 Pa of O2 can make it up; RPBE's is often many powers of ten above the others', and can give false etching), and the face keeps its structure. In a cycle, residues stay on top and block the face, and a solid that their chemical potentials favour is only noted. The precursor was also run by itself, on the steps that all its cycles on this face share, and once more with its metal's carbides, nitrides, oxides and phosphides free to grow and one atomic layer of the film within reach. Any carbon of its own can also become graphite, with no barrier, in a third such run, and in no other. In those three its own O, and its N except on a nitride, are crowded as its other fragments are. No other solid has a surface of its own, so the model can miss the growth of an oxide that ends a real window. The cycles ended sooner only where they repeated exactly, or were very slow to integrate. Any others are marked as still changing if their deposit varied by over 5% plus 0.005 atoms a nm² in the last 30, unless they swing. A swing's mean can depend on the time steps. Bare foreign adatoms that are under 1e-20 a site name no solid, unless the face also holds islands of them, or bare carbon chains.", "crowding": "A fragment's binding weakens as in DFT's layers of it, or of one with the same two or more atoms other than H, and steeply beyond the densest, which a small cell can make too sharp for a large ligand. Any other, and NH3, is raised by the layer's spreading pressure times its van der Waals footprint, and if it's volatile by at most its binding. Any attraction in DFT's layers is left out, unless single atoms gather into islands. A gas with a calculated vapour pressure counts as volatile above 1e-4 Pa, a sharp switch that can itself start or stop the growth. Only this cycle's own layers lend their curves, so another cycle on this face may crowd the same fragment differently. A molecule that may lie on top of the layer takes almost no room, so one that evaporates slowly can pile up past a layer. A metal complex's saddle is raised as its reactants are, and any other by the mean of its two sides. There are no hydrogen bonds between unlike species, so NH3 and H2O are hindered too much. In 5678 of our rev-vdW-DF2 calculations of a fragment or a saddle in a layer of another, made after this rule was chosen, the mean rise was 0.52 eV, and 0.80 eV by this rule, whose mean error was 0.50 eV (77% of the rises' mean size). 40% of those layers were of O, CO, Cl or F, and 75% on pure metals. A full layer can jam, since a step's products need their whole size in it, which can give a false lack of growth. Growth can be very sensitive to those sizes: making one residue 7% smaller cut one cycle's a hundredfold, and giving fragments that differ only in H their own sizes, in place of one, moved some onsets by over 200 K, in several functionals alike. The model also assumes that H crowds only H, that bare metal atoms crowd only each other, that a co-reactant's own O, N, halogen, Si, B, Al or Zn species crowd only each other (but for O beside a halide or oxide precursor), and that all the rest crowd each other. In DFT's layers those groups do crowd each other. The assumption stands in for a real layer's defects and for reactions on top of it, so the groups' amounts can add up to more than a real face holds. One further run has a single group. Where a layer was calculated in two cells, and its lone fragment binds more strongly in the wider one than in the narrower, that gain is left out, as is any smaller repulsion."}, "checks_against_measurements": ["This model missed our pass mark against published processes (70% of each outcome right, and temperatures within 50 K, better than guessing their median and 75% in order). So did an earlier version, whose cases guided its changes. It ran at its own doses, on flat faces, and is fitted to no case, but wasn't built blind to any. Growth counted, self-limited or not, at any temperature that the paper tried, unless one foreign solid stayed favoured. The figures are rev-vdW-DF2's. Its new cases are too few for a pass. Of 6 processes that grew the metal, it grew it in 3, but all of those are just old cases with one more dose. In 6 that grew an oxide or a nitride, it grew no metal, but nothing else either. For 7 precursors, its temperatures of decomposition were a mean 219 K from the published ones (42% of the absolute temperature; +162 K with its sign), or 120 K (23%; +40 K) if their carbon can become graphite, against 85 K for guessing their median. Many of the published ones are only upper bounds, and one is disputed. On the old cases, which are no test of the changes, it grew the metal in 19 of the 24 that did (RPBE in 4, and rev-vdW-DF2 in 2 if every adsorbate crowds every other), and wrongly in 3 of the 11 that didn't. It was off by 78 K (16%; +58 K) in 18 lowest reported temperatures of growth, against 47 K for guessing, and by 267 K (50%; +255 K) in 8 of decomposition, or 126 K (24%; +37 K) with graphite, against 86 K. Temperatures outside 50 to 650 °C count as those ends, and without graphite 9 of the 15 precursors didn't decompose below 650 °C. Most of the processes that grew the metal burn the ligands of Ru, Rh or Ir, and none confirms the model's growth from a chloride, or of a silicide or an aluminide.", "The model also missed our pass mark on published processes for Co, Cu, Ni, Pt, W and four nitrides, with no silicide or aluminide among them. They were listed beforehand, but the model was then changed after runs on closely related cycles, and a few weren't calculated. In rev-vdW-DF2 it grew the metal in 13 of 15 that did (7 if every adsorbate crowds every other, and 4 in RPBE), though two of those were only a Cu precursor's own decomposition. The count stayed at 13 until more of nitrogen's steps were added, which made it 14, but that came after these results had been seen, so the gain is no test. It grew the metal in just 2 of 12 more that had been set aside as poorer tests. It grew a conducting nitride in 2 of 10 that did, and only from 450 °C. Of 28 that gave an oxide, another nitride or nothing, it wrongly grew the conductor in 11 (4 with that crowding), and nothing in 14. With O₂ or O₃ as the only co-reactant, all 12 processes of Co, Cu, Ni and W really gave oxides, but it gave the metal in 7. It was off by a mean 122 K (23% of the absolute temperature; +89 K with its sign) in 11 lowest reported temperatures of growth, most of all on the nitrides, against 79 K for guessing their median. In 11 temperatures of decomposition, many only bounds and none on Cu or Ni, it was off by 264 K (51%; +264 K), or 135 K (26%; +84 K) with graphite, against 66 K. Those figures count as 650 °C the 2 that didn't grow below that, and the 7 that didn't decompose (1 with graphite).", "Against the tabulated enthalpies of 26 whole reactions of 12 precursors (halides, carbonyls and RuO₄), for each molecule of precursor, the mean absolute error was 1.57 eV (47% of the mean size) in rev-vdW-DF2, 1.59 (47%) in r²SCAN+rVV10, 1.94 (57%) in optB88-vdW and 1.76 (52%) in RPBE. Every one was too far uphill in every method, so the methods' spread doesn't show this error. VASP repeated three of them in all but RPBE, and was a further 0.05 to 0.36 eV uphill (2% to 13% of the error). In rev-vdW-DF2, 93 differences between them of over 0.3 eV (5.1 on average) were 15% off, and 95% had the right sign. So rev-vdW-DF2 missed our pass mark (0.5 eV and 15%). For 3 that burn two precursors' ligands, the mean absolute error was 5.53 eV (8.9% of the mean size) in rev-vdW-DF2, 4.46 (7.1%) in r²SCAN+rVV10, 5.67 (9.1%) in optB88-vdW and 4.88 (7.8%) in RPBE. So rev-vdW-DF2 missed our pass mark (the same).", "Against 15 barriers of small molecules on Ru, Rh, Ir and NiAl, derived from measurements (three are those of functionals that match molecular beams, one of them RPBE), the mean absolute error was 0.41 eV (46% of the mean size) in rev-vdW-DF2, 0.50 (55%) in r²SCAN+rVV10, 0.35 (39%) in optB88-vdW and 0.16 (18%) in RPBE. On average rev-vdW-DF2 put the 7 from the gas 0.56 eV (77%) too low, the 5 splittings on the surface 0.29 eV (31%) too low and the 3 recombinations 0.28 eV (22%) too high. In rev-vdW-DF2, 29 differences between them of over 0.2 eV (0.87 on average) were 58% off, and 86% had the right sign. So rev-vdW-DF2 missed our pass mark (0.2 eV and 25%, with differences under 50% off and 85% right in sign). RPBE met it. Trends between faces are barely tested. No measured case had a halogen, a precursor or a large ligand, or was on Mo or a silicide.", "Against 9 binding energies of H, O and small molecules on Ru, Rh and Ir, derived from measurements, the mean absolute error was 0.33 eV (29% of the mean size) in rev-vdW-DF2, 0.49 (43%) in r²SCAN+rVV10, 0.33 (29%) in optB88-vdW and 0.29 (25%) in RPBE. In rev-vdW-DF2, all of them were too strong. RPBE's error is mostly that of NH₃ and two alkanes, which it binds too weakly or not at all. In rev-vdW-DF2, 7 differences between them of over 0.2 eV (0.61 on average) were 25% off, and 100% had the right sign. So rev-vdW-DF2 missed our pass mark (0.2 eV and 25%, with differences under 50% off and 85% right in sign). Trends between faces are barely tested. No measured case had a halogen, a precursor or a large ligand, or was on Mo or a compound."], "this_network": {"fragments": 85, "steps": {"with a saddle": 159, "with no saddle on their lowest proposed path": 2, "with an estimated top": 3, "dropped, since a fragment of theirs falls apart by itself": 2, "left out for want of a value": 1}, "layers": 17, "left_out": ["CH3NH2* → CH3* + NH2*"]}, "how_steps_are_given": "Each functional's list is the reaction energy and the barrier (electronic, in eV), and log10 of the rate constant per second at 200, 300 and 400 °C. All are for the bare face, and count from reactants that lie apart, so crowding changes them. A rate is the constant times each reactant's coverage, and a landing's is for one site at its dose's pressure. The bonds and the prefactor are rev-vdW-DF2's, and the prefactor goes with the electronic barrier at 300 °C. The lists of fastest steps rank only scissions, chosen transfers and desorption, and not additions or most other reverse steps, which may be faster.", "cycle": {"simulation": "rev-vdW-DF2's at 375 °C", "outcome": "self-limited growth", "its last cycle's balance for each Co atom, to two figures, without traces but with side reactions, which an endless supply of gas can make huge": "Co(Me-amd)2(g) + 4.1 H2O2(g) → Co(s) + 3.5 CO2(g) + 4 HCN(g) + 0.52 CO(g) + 10 H2(g) + 0.76 H2O(g)", "route": "One closed route along that cycle's net flows, for one unit of Co. Others run beside it, so its net reaction needn't be the balance.", "net": {"reaction": "Co(Me-amd)2(g) + 4 H2O2(g) → Co(s) + 4 CO2(g) + 4 HCN(g) + 11 H2(g)", "electronic energy, and free energy at 200, 300 and 400 °C with each gas at 1 bar, in eV": {"rev-vdW-DF2": [-3.63, -14.49, -16.24, -18.01], "r²SCAN+rVV10": [-2.72, -13.58, -15.33, -17.1], "optB88-vdW": [-4.07, -14.94, -16.68, -18.45], "RPBE": [-5.34, -16.2, -17.95, -19.71]}, "agreement": "The functionals agree on the sign at 300 °C, where they differ by up to 2.62 eV, or 16% of its mean size.", "by_other_methods": {"about": "Enthalpy at 298 K, partly from measurement. The gases and the solid's free atoms are in each method, in Gaussians, with rev-vdW-DF2's vibrations. The atoms condense by their elements' measured enthalpies of sublimation (CRC Handbook, 2000), and a compound forms from its elements in rev-vdW-DF2. It has no spin–orbit coupling, whose lowering of a heavy atom would put deposition further downhill. No rate or simulation uses it. Against the tabulated enthalpies of 12 reductions of gaseous halides and oxides by H₂, the mean absolute error was 0.46 eV (20% of the mean size) in ωB97M-V, 0.55 (23%) in ωB97M(2) and 0.35 (15%) in CCSD(T). So ωB97M-V missed our pass mark (0.5 eV and 15%). On the 26 reactions by which the slabs' methods were checked, the mean absolute error was 0.72 eV (21% of the mean size) in ωB97M-V, 0.85 (25%) in ωB97M(2) and 0.32 (9.4%) in CCSD(T). On the 3 that burn ligands, the mean absolute error was 1.68 eV (2.7% of the mean size) in ωB97M-V, 1.68 (2.7%) in ωB97M(2) and 0.32 (2.1%) in CCSD(T) (on the 1 that gave a value). No scored case had Rh or Ir. The double hybrid ωB97M(2) can break down on Ni and Co complexes: it gives 4.0 eV for Ni(CO)4 → Ni + 4 CO, over twice CCSD(T)'s 1.9. No scored case had Co.", "enthalpy_at_25_°C_eV": {"ωB97M-V": -5.96, "ωB97M(2)": -6.51}}}, "doses": [{"dose": "Co(Me-amd)2", "sum": "Co(Me-amd)2(g) → Co(s) + 4 HCN(g) + 7 H2(g) + 4 C*", "steps": [{"step": "Co(Me-amd)2(g) → Co(Me-amd)2*", "rev-vdW-DF2": [-3.46, 0.0, 3.7, 3.7, 3.7], "r²SCAN+rVV10": [-3.56, 0.0, 3.7, 3.7, 3.7], "optB88-vdW": [-3.42, 0.0, 3.7, 3.7, 3.7], "RPBE": [0.11, 0.11, -9.7, -9.4, -9.1]}, {"step": "Co(Me-amd)2* → Co(CH3NC(CH3)NCH2)(Me-amd)* + H*", "rev-vdW-DF2": [-0.06, 0.66, 7.4, 8.3, 9.0], "r²SCAN+rVV10": [0.13, 0.83, 5.5, 6.8, 7.7], "optB88-vdW": [0.06, 0.78, 6.1, 7.3, 8.1], "RPBE": [0.32, 1.0, 3.8, 5.4, 6.5], "bonds_at_the_saddle": "C–H 1.49 Å", "log10_prefactor": 14.2}, {"step": "Co(CH3NC(CH3)NCH2)(Me-amd)* → Co(Me-amd)* + CH3NC(CH3)NCH2*", "rev-vdW-DF2": [0.12, 0.94, 4.4, 6.2, 7.4], "r²SCAN+rVV10": [-0.26, 0.5, 9.1, 10.0, 10.7], "optB88-vdW": [0.0, 0.89, 4.9, 6.6, 7.7], "RPBE": [-0.83, 0.72, 6.8, 8.1, 9.1], "bonds_at_the_saddle": "Co–N 3.36 Å", "log10_prefactor": 14.4}, {"step": "Co(Me-amd)* → Co* + Me-amd*", "rev-vdW-DF2": [0.01, 0.22, 10.8, 11.1, 11.4], "r²SCAN+rVV10": [-0.04, 0.31, 9.8, 10.4, 10.8], "optB88-vdW": [0.03, 0.2, 11.0, 11.3, 11.6], "RPBE": [0.01, 0.17, 11.2, 11.5, 11.7], "bonds_at_the_saddle": "Co–N 2.85 Å", "log10_prefactor": 13.1}, {"step": "Me-amd* → CH3NC(CH3)NCH2* + H*", "rev-vdW-DF2": [-0.08, 0.61, 8.0, 8.9, 9.5], "r²SCAN+rVV10": [0.13, 0.75, 6.4, 7.6, 8.4], "optB88-vdW": [-0.01, 0.71, 6.9, 8.0, 8.8], "RPBE": [0.08, 0.76, 6.4, 7.5, 8.4], "bonds_at_the_saddle": "C–H 1.53 Å", "log10_prefactor": 14.2}, {"step": "CH3NC(CH3)NCH2* → CH3NC(CH3)NCH* + H*", "times": "2", "rev-vdW-DF2": [-0.24, 0.3, 11.1, 11.5, 11.8], "r²SCAN+rVV10": [-0.26, 0.26, 11.6, 11.9, 12.1], "optB88-vdW": [-0.15, 0.42, 9.9, 10.5, 10.9], "RPBE": [-0.13, 0.43, 9.8, 10.4, 10.8], "bonds_at_the_saddle": "C–H 1.58 Å", "log10_prefactor": 14.2}, {"step": "CH3NC(CH3)NCH* → CH3NC(CH3)NC* + H*", "times": "2", "rev-vdW-DF2": [-0.18, 1.0, 3.0, 4.6, 5.7], "r²SCAN+rVV10": [-0.09, 1.31, -0.3, 1.9, 3.4], "optB88-vdW": [-0.19, 1.11, 1.9, 3.7, 4.9], "RPBE": [-0.34, 1.42, -1.4, 0.9, 2.6], "bonds_at_the_saddle": "C–H 1.62 Å", "log10_prefactor": 13.4}, {"step": "CH3NC(CH3)NC* → CH2NC(CH3)NC* + H*", "times": "2", "rev-vdW-DF2": [0.01, 0.74, 5.8, 7.0, 7.8], "r²SCAN+rVV10": [-0.23, 0.78, 5.4, 6.6, 7.5], "optB88-vdW": [0.17, 0.86, 4.5, 5.9, 6.8], "RPBE": [0.43, 0.99, 3.1, 4.7, 5.8], "bonds_at_the_saddle": "C–H 1.54 Å", "log10_prefactor": 13.5}, {"step": "CH2NC(CH3)NC* → CHNC(CH3)NC* + H*", "times": "2", "rev-vdW-DF2": [-0.24, 0.38, 10.2, 10.7, 11.1], "r²SCAN+rVV10": [0.02, 0.54, 8.5, 9.3, 9.9], "optB88-vdW": [-0.21, 0.42, 9.7, 10.3, 10.8], "RPBE": [-0.25, 0.46, 9.3, 10.0, 10.5], "bonds_at_the_saddle": "C–H 1.59 Å", "log10_prefactor": 14.0}, {"step": "CHNC(CH3)NC* → CNC(CH3)NC* + H*", "times": "2", "rev-vdW-DF2": [-0.55, 0.23, 12.5, 12.8, 13.0], "r²SCAN+rVV10": [-0.6, 0.12, 13.0, 13.1, 13.1], "optB88-vdW": [-0.53, 0.27, 12.1, 12.4, 12.7], "RPBE": [-0.7, 0.07, 13.0, 13.1, 13.1], "bonds_at_the_saddle": "C–H 1.39 Å", "log10_prefactor": 14.8}, {"step": "CNC(CH3)NC* → CNC(CH2)NC* + H*", "times": "2", "rev-vdW-DF2": [0.61, 1.38, -1.5, 0.8, 2.4], "r²SCAN+rVV10": [0.6, 1.53, -3.1, -0.5, 1.3], "optB88-vdW": [0.64, 1.55, -3.3, -0.7, 1.1], "RPBE": [0.74, 2.1, -9.2, -5.5, -3.0], "bonds_at_the_saddle": "C–H 1.53 Å", "log10_prefactor": 13.0}, {"step": "CNC(CH2)NC* → CH2CNC* + CN*", "times": "2", "rev-vdW-DF2": [0.28, 1.16, 0.7, 2.7, 4.1], "r²SCAN+rVV10": [0.17, 1.3, -0.8, 1.5, 3.1], "optB88-vdW": [0.38, 1.28, -0.6, 1.7, 3.2], "RPBE": [0.86, 1.76, -5.8, -2.6, -0.4], "bonds_at_the_saddle": "N–C 1.98 Å", "log10_prefactor": 12.9}, {"step": "CH2CNC* → CH2C* + CN*", "times": "2", "rev-vdW-DF2": [-0.82, 0.32, 10.4, 11.0, 11.4], "r²SCAN+rVV10": [-1.02, 0.19, 11.8, 12.2, 12.4], "optB88-vdW": [-0.85, 0.3, 10.6, 11.2, 11.6], "RPBE": [-0.83, 0.27, 11.0, 11.5, 11.8], "bonds_at_the_saddle": "N–C 1.78 Å", "log10_prefactor": 13.9}, {"step": "CH2C* → CHC* + H*", "times": "2", "rev-vdW-DF2": [-0.21, 0.66, 7.3, 8.3, 8.9], "r²SCAN+rVV10": [-0.42, 0.54, 8.5, 9.3, 9.8], "optB88-vdW": [-0.1, 0.79, 5.9, 7.1, 8.0], "RPBE": [-0.03, 0.85, 5.3, 6.6, 7.5], "bonds_at_the_saddle": "C–H 1.37 Å", "log10_prefactor": 14.0}, {"step": "CHC* → CH* + C*", "times": "2", "rev-vdW-DF2": [0.49, 1.36, -1.0, 1.4, 3.2], "r²SCAN+rVV10": [1.23, 1.84, -6.2, -2.9, -0.5], "optB88-vdW": [0.47, 1.36, -1.1, 1.3, 3.1], "RPBE": [0.66, 1.48, -2.4, 0.3, 2.2], "bonds_at_the_saddle": "C–C 1.91 Å", "log10_prefactor": 13.3}, {"step": "CH* → C* + H*", "times": "2", "rev-vdW-DF2": [0.28, 1.03, 3.3, 5.1, 6.3], "r²SCAN+rVV10": [0.4, 1.22, 1.3, 3.4, 4.9], "optB88-vdW": [0.33, 1.09, 2.7, 4.5, 5.9], "RPBE": [0.44, 1.2, 1.6, 3.6, 5.1], "bonds_at_the_saddle": "C–H 1.66 Å", "log10_prefactor": 14.2}, {"step": "CN* + H* → HCN*", "times": "4", "rev-vdW-DF2": [-0.03, 0.89, 4.2, 5.9, 7.0], "r²SCAN+rVV10": [0.04, 1.07, 2.4, 4.3, 5.7], "optB88-vdW": [-0.03, 0.91, 4.0, 5.7, 6.9], "RPBE": [-0.04, 0.91, 4.0, 5.7, 6.9], "bonds_at_the_saddle": "C–H 1.60 Å", "log10_prefactor": 13.7}, {"step": "HCN* → HCN(g)", "times": "4", "rev-vdW-DF2": [1.91, 1.91, -3.1, 0.4, 2.8], "r²SCAN+rVV10": [2.08, 2.08, -4.9, -1.1, 1.5], "optB88-vdW": [1.76, 1.76, -1.4, 1.7, 3.9], "RPBE": [1.01, 1.01, 6.5, 8.3, 9.5], "log10_prefactor": 17.2}, {"step": "2 H* → H2*, with no saddle by assumption", "times": "7", "note": "Many starts of H2* fell apart as they relaxed on the learned potential PET-MAD, so the simulation lets it split and rejoin with no saddle, beside any path that has one. DFT didn't test that.", "reaction_energy_eV": {"rev-vdW-DF2": 0.81, "r²SCAN+rVV10": 0.94, "optB88-vdW": 0.78, "RPBE": 0.78}}, {"step": "H2* → H2(g)", "times": "7", "rev-vdW-DF2": [0.29, 0.29, 11.6, 12.0, 12.3], "r²SCAN+rVV10": [0.34, 0.34, 11.0, 11.6, 11.9], "optB88-vdW": [0.22, 0.22, 12.4, 12.7, 12.9], "RPBE": [0.02, 0.02, 13.0, 13.1, 13.1], "log10_prefactor": 14.6}, {"step": "Co* → Co(s)", "reaction_energy_eV": {"rev-vdW-DF2": -1.03, "r²SCAN+rVV10": -0.95, "optB88-vdW": -0.98, "RPBE": -0.94}}]}, {"dose": "H2O2", "sum": "4 H2O2(g) + 4 C* → 4 CO2(g) + 4 H2(g)", "steps": [{"step": "H2O2(g) → H2O2*", "times": "4", "rev-vdW-DF2": [-0.57, 0.0, 5.1, 5.1, 5.1], "r²SCAN+rVV10": [-0.68, 0.0, 5.1, 5.1, 5.1], "optB88-vdW": [-0.6, 0.0, 5.1, 5.1, 5.1], "RPBE": [-0.05, 0.0, 2.9, 3.0, 3.1]}, {"step": "H2O2* → 2 OH*", "times": "4", "note": "Its top isn't a converged saddle, but is held where a learned potential's was.", "rev-vdW-DF2": [-4.02, 0.09, 12.9, 13.0, 13.1], "r²SCAN+rVV10": [-4.69, 0.17, 12.1, 12.4, 12.6], "optB88-vdW": [-4.03, 0.07, 13.0, 13.1, 13.1], "RPBE": [-3.54, 0.14, 12.4, 12.6, 12.8], "log10_prefactor": 13.8}, {"step": "OH* → H* + O*", "times": "8", "rev-vdW-DF2": [-0.31, 1.0, 4.2, 5.7, 6.8], "r²SCAN+rVV10": [-0.12, 1.14, 2.7, 4.5, 5.8], "optB88-vdW": [-0.29, 1.06, 3.6, 5.2, 6.4], "RPBE": [-0.24, 1.03, 3.9, 5.5, 6.6], "bonds_at_the_saddle": "O–H 1.31 Å", "log10_prefactor": 14.6}, {"step": "C* + O* → CO*", "times": "4", "rev-vdW-DF2": [-0.54, 1.74, -5.0, -1.8, 0.5], "r²SCAN+rVV10": [-0.79, 1.6, -3.5, -0.6, 1.5], "optB88-vdW": [-0.55, 1.76, -5.2, -1.9, 0.4], "RPBE": [-0.97, 1.66, -4.1, -1.0, 1.1], "bonds_at_the_saddle": "C–O 1.80 Å", "log10_prefactor": 13.5}, {"step": "CO* + O* → CO2*", "times": "4", "rev-vdW-DF2": [1.2, 1.43, -2.2, 0.5, 2.4], "r²SCAN+rVV10": [1.07, 1.16, 0.7, 2.8, 4.4], "optB88-vdW": [1.15, 1.41, -2.0, 0.6, 2.5], "RPBE": [0.49, 1.3, -0.8, 1.6, 3.3], "bonds_at_the_saddle": "O–C 1.59 Å", "log10_prefactor": 13.0}, {"step": "CO2* → CO2(g)", "times": "4", "rev-vdW-DF2": [0.16, 0.16, 12.5, 12.6, 12.7], "r²SCAN+rVV10": [0.23, 0.23, 11.7, 12.0, 12.1], "optB88-vdW": [0.21, 0.21, 11.9, 12.1, 12.3], "RPBE": [-0.07, 0.0, 13.0, 13.1, 13.1], "log10_prefactor": 14.0}, {"step": "2 H* → H2*, with no saddle by assumption", "times": "4", "values": "as above"}, {"step": "H2* → H2(g)", "times": "4", "values": "as above"}]}]}, "competing_reactions": {"fastest_steps_of_each_reactant_and_ligand": {"Co(Me-amd)2*": [{"step": "Co(Me-amd)2* → Co(CH3NC(CH3)NCH2)(Me-amd)* + H*", "values": "as above"}, {"step": "Co(Me-amd)2* → Co(Me-amd)* + Me-amd*", "rev-vdW-DF2": [0.13, 1.0, 4.1, 5.9, 7.2], "r²SCAN+rVV10": [-0.25, 0.67, 7.6, 8.8, 9.6], "optB88-vdW": [0.07, 0.94, 4.6, 6.4, 7.6], "RPBE": [-0.59, 0.7, 7.3, 8.5, 9.4], "bonds_at_the_saddle": "Co–N 2.70 Å", "log10_prefactor": 14.7}, {"step": "Co(Me-amd)2* + O* → Co(CH3NC(CH3)NCH2)(Me-amd)* + OH*", "rev-vdW-DF2": [0.25, 1.15, 2.7, 4.6, 5.9], "r²SCAN+rVV10": [0.26, 1.0, 4.2, 5.8, 7.0], "optB88-vdW": [0.35, 1.15, 2.6, 4.5, 5.9], "RPBE": [0.57, 1.0, 4.2, 5.9, 7.0], "bonds_at_the_saddle": "C–H 1.47 Å, H–O 1.14 Å", "log10_prefactor": 14.7}, {"step": "Co(Me-amd)2* → Co(Me-amd)2(g)", "rev-vdW-DF2": [3.46, 3.46, -11.6, -5.3, -0.8], "r²SCAN+rVV10": [3.56, 3.56, -12.6, -6.1, -1.6], "optB88-vdW": [3.42, 3.42, -11.2, -4.9, -0.5], "RPBE": [-0.11, 0.0, 13.0, 13.1, 13.1], "log10_prefactor": 25.2}], "H2O2*": [{"step": "H2O2* → 2 OH*", "values": "as above"}, {"step": "Me-amd* + H2O2* → HMe-amd* + OH* + O*", "note": "No minimum was found for OOH*, whose pieces stand for it.", "rev-vdW-DF2": [-3.92, 0.08, 11.7, 11.6, 11.5], "r²SCAN+rVV10": [-4.32, 0.17, 10.7, 10.8, 10.8], "optB88-vdW": [-3.89, 0.1, 11.5, 11.4, 11.4], "RPBE": [-3.24, 0.44, 7.9, 8.4, 8.9], "bonds_at_the_saddle": "O–H 1.26 Å, N–H 1.25 Å", "log10_prefactor": 12.3}, {"step": "H2O2* → H2O2(g)", "rev-vdW-DF2": [0.57, 0.57, 9.7, 10.6, 11.2], "r²SCAN+rVV10": [0.68, 0.68, 8.6, 9.7, 10.4], "optB88-vdW": [0.6, 0.6, 9.4, 10.3, 11.0], "RPBE": [0.05, 0.05, 13.0, 13.1, 13.1], "log10_prefactor": 15.6}], "Me-amd*": [{"step": "Me-amd* + H2O2* → HMe-amd* + OH* + O*", "values": "as above"}, {"step": "Me-amd* → CH3NC(CH3)NCH2* + H*", "values": "as above"}, {"step": "Me-amd* + O* → CH3NC(CH3)NCH2* + OH*", "rev-vdW-DF2": [0.23, 1.25, 1.3, 3.4, 4.8], "r²SCAN+rVV10": [0.25, 1.23, 1.5, 3.5, 5.0], "optB88-vdW": [0.28, 1.32, 0.5, 2.7, 4.3], "RPBE": [0.32, 1.32, 0.5, 2.7, 4.3], "bonds_at_the_saddle": "C–H 1.45 Å, H–O 1.20 Å", "log10_prefactor": 14.3}]}, "the_precursor_alone": {"about": "One dose and purge of the precursor on the clean face at 400 °C, in rev-vdW-DF2's simulation.", "gases_given_off_less_taken_up_per_nm2": {"H2(g)": 25, "HCN(g)": 14, "Co(Me-amd)2(g)": -3.5}, "left_on_each_nm2": {"C*": 14, "C2*": 0.052}, "one_of_its_routes": "Co(Me-amd)2(g) → Co(s) + 4 HCN(g) + 7 H2(g) + 4 C*", "steps": [{"step": "Co(Me-amd)2(g) → Co(Me-amd)2*", "values": "as above"}, {"step": "Co(Me-amd)2* → Co(CH3NC(CH3)NCH2)(Me-amd)* + H*", "values": "as above"}, {"step": "Co(CH3NC(CH3)NCH2)(Me-amd)* → Co(Me-amd)* + CH3NC(CH3)NCH2*", "values": "as above"}, {"step": "Co(Me-amd)* → Co* + Me-amd*", "values": "as above"}, {"step": "Me-amd* → CH3NC(CH3)NCH2* + H*", "values": "as above"}, {"step": "CH3NC(CH3)NCH2* → CH3NC(CH3)NCH* + H*", "times": "2", "values": "as above"}, {"step": "CH3NC(CH3)NCH* → CH3NC(CH3)NC* + H*", "times": "2", "values": "as above"}, {"step": "CH3NC(CH3)NC* → CH2NC(CH3)NC* + H*", "times": "2", "values": "as above"}, {"step": "CH2NC(CH3)NC* → CHNC(CH3)NC* + H*", "times": "2", "values": "as above"}, {"step": "CHNC(CH3)NC* → CNC(CH3)NC* + H*", "times": "2", "values": "as above"}, {"step": "CNC(CH3)NC* → CNC(CH2)NC* + H*", "times": "2", "values": "as above"}, {"step": "CNC(CH2)NC* → CH2CNC* + CN*", "times": "2", "values": "as above"}, {"step": "CH2CNC* → CH2C* + CN*", "times": "2", "values": "as above"}, {"step": "CH2C* → CHC* + H*", "times": "2", "values": "as above"}, {"step": "CHC* → CH* + C*", "times": "2", "values": "as above"}, {"step": "CH* → C* + H*", "times": "2", "values": "as above"}, {"step": "CN* + H* → HCN*", "times": "4", "values": "as above"}, {"step": "HCN* → HCN(g)", "times": "4", "values": "as above"}, {"step": "2 H* → H2*, with no saddle by assumption", "times": "7", "values": "as above"}, {"step": "H2* → H2(g)", "times": "7", "values": "as above"}, {"step": "Co* → Co(s)", "values": "as above"}]}, "by_thermodynamics": {"about": "Each reactant's most favourable overall reaction by itself or with the film, whatever its rate, among the calculated solids and this network's gases, by rev-vdW-DF2's free energy at 300 °C.", "Co(Me-amd)2": {"reaction": "Co(Me-amd)2(g) → Co(s) + 7/2 C(s) + 2 N2(g) + 9/2 CH4(g)", "electronic energy, and free energy at 200, 300 and 400 °C with each gas at 1 bar, in eV": {"rev-vdW-DF2": [-3.82, -7.5, -8.17, -8.82], "r²SCAN+rVV10": [-3.8, -7.48, -8.15, -8.8], "optB88-vdW": [-3.9, -7.58, -8.25, -8.9], "RPBE": [-4.54, -8.22, -8.89, -9.55]}, "agreement": "The functionals agree on the sign at 300 °C, where they differ by up to 0.74 eV, or 9% of its mean size."}, "H2O2": {"reaction": "3/4 Co(s) + H2O2(g) → 1/4 Co3O4(s) + H2O(g)", "electronic energy, and free energy at 200, 300 and 400 °C with each gas at 1 bar, in eV": {"rev-vdW-DF2": [-3.06, -2.92, -2.89, -2.86], "r²SCAN+rVV10": [-3.66, -3.52, -3.49, -3.46], "optB88-vdW": [-3.24, -3.1, -3.07, -3.04], "RPBE": [-2.64, -2.51, -2.48, -2.44]}, "agreement": "The functionals agree on the sign at 300 °C, where they differ by up to 1.01 eV, or 34% of its mean size."}}, "decomposition_in_the_gas": {"method": "Single points in Gaussian bases in our DFT code, on PBE0-D3(BJ) structures, for the single steps that a search with the learned potential OrbMol-v2 found likeliest. Saddles have transition-state theory's rates, and bonds that break without one a ceiling, from rejoining at every collision. The rates are for 10 Pa of the vapour in 100 Pa of N2, and are forward ones alone, so less is lost where the products rejoin. Surfaces, chains and routes of several steps aren't counted, and can be far faster. Against 5 measured rates of silanes' and aluminium alkyls' eliminations at high pressure, the rates were off by a mean factor of 18.1 in ωB97M-V, 19.8 in PBE0-D3(BJ) and 86.0 in r²SCAN-D4. As free-energy barriers, in ωB97M-V, 8 differences between them of over 0.2 eV (0.68 on average) were 29% off, and 100% had the right sign. So ωB97M-V missed our pass mark (tenfold, with differences under 50% off and 85% right in sign). No transition metal's rate was checked, nor the slowing at low pressure. These rates aren't in the simulation.", "Co(Me-amd)2": {"fastest_at_400_°C": "Co(Me-amd)2 → CoH(Me-amd) + CH3NC(CH3)NCH2", "log10 of a ceiling on the calculated channels' forward rate per second at 200, 300 and 400 °C": {"ωB97M-V": [-8.4, -3.3, 0.2], "PBE0-D3(BJ)": [-9.8, -4.4, -0.7], "r²SCAN-D4": [-8.3, -3.6, -0.1], "ωB97M(2)": [-9.2, -4.0, -0.3]}}, "H2O2": {"fastest_at_400_°C": "H2O2 → 2 OH", "doubts": ["The total lacks H2O2 → H2 + O2, which has no rate but may be faster."], "log10 of a ceiling on the calculated channels' forward rate per second at 200, 300 and 400 °C": {"ωB97M-V": [-11.9, -8.1, -5.5], "PBE0-D3(BJ)": [-11.1, -7.5, -4.9], "r²SCAN-D4": [-10.5, -7.0, -4.5], "ωB97M(2)": [-12.1, -8.3, -5.6], "CCSD(T)": [-11.5, -7.8, -5.2]}}}}, "simulated_growth": {"about": "Simulated every 25 °C. Growth is the metal's atoms a nm² in the last cycle, and counts from 0.15. It's unlimited, as in chemical vapour deposition, if it's over 30 or if a dose of the precursor by itself still deposits over a quarter as much after 200 to 1,900 s of it, on the shared steps, which lack any traps or routes that this cycle's add. That deposit may then still be changing, by tenfold or more. What one reactant deposits otherwise is named at about that share, and etching is a net loss of the metal. Such rates assume an endless supply of gas. Self-limited growth needn't be saturated, since the cycle may clear the residues that stop a reactant by itself. A window is where growth is self-limited, the metal's share of the deposit is within 9 at.% of the film's, the precursor doesn't go on depositing with its residues, and no foreign solid is named. One is named only if it's favoured at the end of every dose (in unlimited growth, of the precursor's), among the elements and the incomplete set of compounds, nearly all binary, that were calculated. The face also has to hold over one atom a nm² of each of its foreign elements, even if only in whole ligands, so a solid may be favoured within a window too. Of several, the one that gains most for each of its atoms is named, though another may be more stable. All four functionals put every checked deposition from a halide, a carbonyl or RuO4 too far uphill, by about half of its enthalpy's mean size, so a lack of growth, or etching, may be false even where they agree.", "doubt": "With no Hubbard U, rev-vdW-DF2 forms CoO from its elements with a static energy of -1.58 eV, 32% less in size than r²SCAN+rVV10's -2.33, so it may miss an oxide. The precursor's carbon has no sink in the model's main runs, so any that stays shuts the face, and limits the growth by assumption. A lack of deposition by the precursor alone, or a window's upper end, is therefore no sign that it's stable. In the other limit, if its carbon can also become graphite with no barrier, which may be too easy, the precursor alone first goes on depositing at 250 °C in rev-vdW-DF2. Only bare C atoms and chains become graphite, so any other fragments can jam the face, and delay that by over 100 K. Each functional takes free Co(Me-amd)2 at its own lowest spin, with 1 unpaired electron in rev-vdW-DF2, but 3 in r²SCAN+rVV10. On the face they all began from rev-vdW-DF2's spin, so one that favours another may bind it too weakly, by up to several tenths of an eV. Near or below the simulated amounts of C*, DFT's layers rebuild the face or react, so their saturation is unsure, and a real face may go on reacting. Whether rev-vdW-DF2 has a window rests on which adsorbates are assumed to crowd each other.", "rev-vdW-DF2": {"outcomes": {"50 to 200 °C": "no growth of Co, with solid C favoured", "225 to 300 °C": "self-limited growth, with solid C favoured", "325 to 650 °C": "self-limited growth"}, "°C": [100, 150, 200, 250, 300, 350, 400], "Co in a cycle": [0, 0, 0.023, 1.0, 2.1, 4.2, 4.5], "Co from the precursor alone, with no sink for its carbon": [0, 0, 0, 0, 0, 0, 0], "Co from the precursor alone, if its residues can form solids, and its carbon graphite, with no barrier": [0, 0, 0, 0.4, 1.8, 12, 78], "C left in broken ligands by its first dose": [12, 12, 12, 11, 9.8, 14, 14], "at_200_°C_where_the_cycles_give_no_growth": {"left_on_each_nm2": {"O*": 9.7, "CNC(CH3)NC*": 2.8, "C*": 0.57, "CN*": 0.057}, "most_limiting_step": "CNC(CH2)NC* → CH2CNC* + CN*, in the dose and purge of H2O2. Its barrier on the bare face is 1.16 eV. Made ten times faster both ways, it raises the growth a few cycles later from 0.023 to 0.096, the most of 33 tried that pile up no residue. Over the last 20 of 200 more cycles the mean growth is 0.1 with that haste, and 0.023 without."}}, "r²SCAN+rVV10": {"outcomes": {"50 °C": "no growth of Co, with solid Co3O4 favoured", "75 to 250 °C": "no growth of Co, with solid C favoured", "275 to 325 °C": "self-limited growth, with solid C favoured", "350 to 650 °C": "self-limited growth"}, "°C": [100, 150, 200, 250, 300, 350, 400], "Co in a cycle": [0, 0, 0, 0.039, 1.1, 1.9, 2.8], "Co from the precursor alone, with no sink for its carbon": [0.0061, 0, 0, 0, 0, 0, 0], "Co from the precursor alone, if its residues can form solids, and its carbon graphite, with no barrier": [0.0061, 0, 0, 0.0067, 0.32, 2.2, 9.3], "C left in broken ligands by its first dose": [12, 12, 12, 12, 12, 8.2, 9.5], "at_250_°C_where_the_cycles_give_no_growth": {"left_on_each_nm2": {"O*": 7.1, "CNC(CH3)NC*": 2.9, "CN*": 0.12, "C*": 0.072}, "most_limiting_step": "CNC(CH2)NC* → CH2CNC* + CN*, in the dose and purge of H2O2. Its barrier on the bare face is 1.30 eV. Made ten times faster both ways, it raises the growth a few cycles later from 0.039 to 0.25, the most of 33 tried that pile up no residue. Over the last 20 of 200 more cycles the mean growth is 0.25 with that haste, and 0.039 without."}}, "optB88-vdW": {"outcomes": {"50 to 75 °C": "no growth of Co, with solid Co3O4 favoured", "100 to 225 °C": "no growth of Co, with solid C favoured", "250 to 275 °C": "self-limited growth, with solid C favoured", "300 °C": "self-limited growth, with solid Co3O4 favoured", "325 to 650 °C": "self-limited growth"}, "°C": [100, 150, 200, 250, 300, 350, 400], "Co in a cycle": [0, 0, 0, 0.26, 1.3, 3.2, 4.6], "Co from the precursor alone, with no sink for its carbon": [0, 0, 0, 0.02, 0, 0, 0], "Co from the precursor alone, if its residues can form solids, and its carbon graphite, with no barrier": [0, 0, 0, 0.052, 0.79, 2.6, 14], "C left in broken ligands by its first dose": [12, 12, 12, 12, 10, 11, 14], "at_225_°C_where_the_cycles_give_no_growth": {"left_on_each_nm2": {"O*": 10, "CNC(CH3)NC*": 2.8, "CNC(CH2)NC*": 0.13, "CN*": 0.074}, "most_limiting_step": "CNC(CH2)NC* → CH2CNC* + CN*, in the dose and purge of H2O2. Its barrier on the bare face is 1.28 eV. Made ten times faster both ways, it raises the growth a few cycles later from 0.03 to 0.16, the most of 33 tried that pile up no residue. Over the last 20 of 200 more cycles the mean growth is 0.16 with that haste, and 0.03 without."}}, "RPBE": {"outcomes": {"50 to 250 °C": "no growth of Co", "275 to 525 °C": "no growth of Co, with solid Co3O4 favoured", "550 to 650 °C": "no growth of Co"}, "°C": [100, 150, 200, 250, 300, 350, 400], "Co in a cycle": [0, 0, 0, 0, 0, 0, 0], "Co from the precursor alone, with no sink for its carbon": [0, 0, 0, 0, 0, 0, 0], "Co from the precursor alone, if its residues can form solids, and its carbon graphite, with no barrier": [0, 0, 0, 0, 0, 0, 0], "C left in broken ligands by its first dose": [0, 0, 0, 0, 0, 0, 0], "at_400_°C_where_the_cycles_give_no_growth": {"left_on_each_nm2": {"O*": 9.5}}}, "rev-vdW-DF2, if every adsorbate crowds every other": {"50 °C": "no growth of Co, with solid Co3O4 favoured", "75 to 250 °C": "no growth of Co, with solid C favoured", "275 to 650 °C": "no growth of Co, with solid Co3O4 favoured"}}, "one_simulated_cycle": {"about": "Cycle 6 of rev-vdW-DF2's simulation at 375 °C, on each nm². Only the largest amounts are given.", "doses": [{"dose": "Co(Me-amd)2", "gases_given_off_less_taken_up": {"H2(g)": 29, "HCN(g)": 17, "Co(Me-amd)2(g)": -4.3, "CO2(g)": 2.2, "CO(g)": 1.8, "H2O(g)": 1.4}, "left_after_its_purge": {"C*": 13, "O*": 3.6, "C2*": 0.1}}, {"dose": "H2O2", "gases_given_off_less_taken_up": {"H2O2(g)": -18, "H2(g)": 16, "CO2(g)": 13, "H2O(g)": 1.9, "CO(g)": 0.49}, "left_after_its_purge": {"O*": 11}}]}, "simulated_window_up_to_400_°C": {"rev-vdW-DF2": "325 to 400 °C", "r²SCAN+rVV10": "350 to 400 °C", "optB88-vdW": "325 to 400 °C", "RPBE": "none", "agreement": "The functionals disagree on whether there is one.", "rev-vdW-DF2, if every adsorbate crowds every other": "none", "rev-vdW-DF2, if the steps whose tops weren't found have no barrier": "325 to 400 °C", "what the precursor's own deposition leaves of each window if its carbon can also become graphite with no barrier": {"rev-vdW-DF2": "none", "r²SCAN+rVV10": "none", "optB88-vdW": "none"}, "caveat": "Within rev-vdW-DF2's window, a long dose of the precursor by itself favours solid C. It might go on decomposing on that solid, which the model can't show, so a real window may end far lower.", "solids_within_a_cycle": "At 375 °C rev-vdW-DF2 favours solid C after Co(Me-amd)2, by 0.80 eV an atom; and Co3O4 after H2O2, by 0.21 eV an atom. The model keeps such atoms on top, for another dose to remove, so a real film may be less pure, or that solid.", "self-limited growth, without the window's other conditions": {"rev-vdW-DF2": "225 to 400 °C", "r²SCAN+rVV10": "275 to 400 °C", "optB88-vdW": "250 to 400 °C", "RPBE": "none"}}}